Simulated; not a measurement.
{"formula": "La2MgNi3P4", "space_group": "P-4m2", "property": "electric field gradients and quadrupole couplings", "method": {"name": "r²SCAN", "program": "our DFT code", "known_error": "In our tests on 74 crystals, 83 quadrupole couplings of various elements lay typically 10% from the measured ones, and within 25% four times in five, though small ones can be far off."}, "notes": ["The gradients are for atoms at rest. Vzz is the tensor's principal value of largest size. A coupling is the size of eQVzz/h, for the isotope's tabulated quadrupole moment Q (Stone, IAEA, INDC(NDS)-0833, 2021). A site's number counts its element's sites in the structure's order."], "caution": "Some of these results are doubtful; see the notes after them.", "values": {"sites": {"La": {"Vzz_1e21_V_per_m2": -1.96, "asymmetry": 0.88, "Vzz_axis": "at right angles to c", "isotope": "139La", "quadrupole_coupling_size_MHz": 9.76, "highest_NQR_line_MHz": 1.92}, "Mg": {"Vzz_1e21_V_per_m2": 0.08, "asymmetry": 0.0, "isotope": "25Mg", "quadrupole_coupling_size_MHz": 0.383, "highest_NQR_line_MHz": 0.115}, "Ni1": {"Vzz_1e21_V_per_m2": 0.68, "asymmetry": 0.0, "isotope": "61Ni", "quadrupole_coupling_size_MHz": 2.67, "highest_NQR_line_MHz": 1.34}, "Ni2": {"Vzz_1e21_V_per_m2": -0.72, "asymmetry": 0.73, "isotope": "61Ni", "quadrupole_coupling_size_MHz": 2.83, "highest_NQR_line_MHz": 1.53}, "P1": {"Vzz_1e21_V_per_m2": -5.09, "asymmetry": 0.0}, "P2": {"Vzz_1e21_V_per_m2": -5.94, "asymmetry": 0.0}, "P3": {"Vzz_1e21_V_per_m2": -2.97, "asymmetry": 0.73}}}, "structure": {"cell": {"a": 4.145, "c": 9.619}, "sites": [["La", "2g", 0, 0.5, 0.266], ["Mg", "1a", 0, 0, 0], ["Ni", "1b", 0.5, 0.5, 0], ["Ni", "2g", 0, 0.5, 0.6009], ["P", "1c", 0.5, 0.5, 0.5], ["P", "1d", 0, 0, 0.5], ["P", "2g", 0, 0.5, 0.853]], "relaxed_in": "r²SCAN", "starting_structure": "a calculated one from the Alexandria database"}, "ground_state": {"method": "r²SCAN", "program": "our DFT code", "energy_above_hull_meV_per_atom": 83, "magnetic_order": "none"}, "notes_on_the_results": {"notes": ["The gradient at Ni1 and Ni2 is less sure than the known error says. In our repeats of gradients over 0.3 × 10²¹ V/m² that passed our other checks, our DFT code's and VASP's sizes differed by over a quarter at 17 of 48 sites of Ni and 12 of 44 of Ir, against 4% of all others.", "At Mg, Ni1, Ni2, P1, P2 and P3, a coarser mesh of k-points may change the gradient by up to a quarter, or by 0.04 × 10²¹ V/m² where it is small.", "Where the asymmetry is near 1, Vzz's sign and axis say little."]}, "run_times": {"this_property": ["Our DFT code, r²SCAN single point with electric field gradients (10 atoms, 2,352 k-points): 29 s on 16 vCPUs (AMD EPYC).", "Our DFT code, r²SCAN single point with electric field gradients (10 atoms, 1,152 k-points): 58 s on 4 vCPUs (AMD EPYC).", "Together these used 12 vCPU-minutes."]}}